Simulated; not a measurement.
{"reaction": "RhCp(CO)2 + H2 → RhH(CO)2 + CpH", "what": "Exchange of Cp in dicarbonyl(cyclopentadienyl)rhodium with H2, in the gas", "ligands": {"Cp": "cyclopentadienyl", "CO": "carbonyl"}, "about": "Each species is calculated as one uncharged molecule in vacuum, in its lowest form found, whatever its form in a real solid, liquid or vapour. Molecules are chosen to fill series, and some have never been made.", "series": ["Exchange of Cp in MCp(CO)2 with H2, in the gas", "Exchange of X in Rh(CO)2X with H2, in the gas"], "method": {"program": "The DFT code, in Gaussian basis sets, with all electrons and scalar relativity (X2C).", "structures": "Shapes, conformers and spins were searched with the learned potential OrbMol-v2. The lowest few of each spin were then relaxed in PBE0-D3(BJ), which also gave the harmonic vibrations. That used x2c-TZVPPall on C and H, and the energies' basis on other atoms.", "energies": "Single points on those structures, each with a search for lower electronic states, in x2c-TZVPPall (quadruple zeta from K on) with added diffuse functions, and with no counterpoise correction. Open shells are unrestricted, and so is a singlet where that lowers it. Each species has the spin that is lowest in ωB97M-V, which is the main method. ωB97M(2) is a double hybrid. Its second-order term can fail badly for a partly filled d shell, above all in the first row.", "CCSD(T)": "On restricted Hartree–Fock orbitals, in x2c-TZVPPall, plus MP2's change on going to x2c-QZVPPall with added diffuse functions. Hf to Hg instead have cc-pwCVTZ-PP and cc-pwCVQZ-PP, with core potentials. The valence is correlated, with any shells just under it, and the rest is frozen. It isn't extrapolated to a complete basis.", "thermal_terms": "An ideal gas at 1 bar, of rigid rotors with PBE0-D3(BJ)'s unscaled harmonic vibrations. The entropy of modes under about 100 cm⁻¹ is damped by Grimme's formula. Only one conformer counts, so entropies and free energies of floppy molecules are rough. All the methods share these terms, and the spin–orbit shift.", "charges_and_bond_orders": "Intrinsic charges and spin populations come from the DFT code's own form of intrinsic atomic orbitals, and bond orders are Wiberg–Mayer indices in similar orbitals.", "spin_orbit_coupling": "Its shift is that of self-consistent two-component PBE0, in a triple-zeta basis with spin–orbit core potentials on heavy atoms. A light degenerate radical has its first-order lowering instead, and a free F, Cl or Br atom has its hydride's shift plus that lowering (an atom's from the DFT code's built-in PBE atom)."}, "check_against_measurements": "This reaction counts as unchecked, as the check had too few cases like it. On 30 measured exchange enthalpies (nearly all the mean, per ligand, of replacing all of a centre's halides, methyls or hydrides with HF or water), ωB97M-V is off by a mean of 5 kJ/mol (11%), and passes the marks that were set beforehand.", "check_of_the_search": "Of 139 random reactions that were searched again, with 2.5 times the effort and other random starts, 0 of 263 species and 2 of 32 saddles came out over 4 kJ/mol lower. The largest fall in a barrier was 41 kJ/mol (13%). The reaction enthalpies moved by a mean of 0.1 kJ/mol (0.04%). That leaves out 1 whose repeat hadn't ended.", "products_less_reactants": {"enthalpy_at_298_K_kJ_per_mol": {"ωB97M-V": 169.9, "PBE0-D3(BJ)": 173.0, "r²SCAN-D4": 184.3, "ωB97M(2)": 206.4, "CCSD(T)": 188.2}, "agreement": "The 5 values agree on its sign. They span 36 kJ/mol, or 21% of ωB97M-V's.", "its_parts_kJ_per_mol": {"ωB97M-V electronic energy": 162.2, "spin–orbit shift": 0.0, "PBE0-D3(BJ) zero-point energy": 11.9, "heating to 298 K": -4.1}, "PBE0-D3(BJ)_entropy_at_298_K_J_per_mol_K": 67, "ωB97M-V_Gibbs_energy_at_1_bar_kJ_per_mol": {"298 K": 150, "500 K": 136, "700 K": 123}, "D3(BJ)_dispersion's_part_of_PBE0's_value_kJ_per_mol": 12.0}, "barrier": {"path": "One step, in the reactant's spin, in which one molecule of the co-reactant binds to the centre, and passes a hydrogen to the leaving ligand's donor atom. No other mechanism was searched, and one may be faster. Oxidative addition followed by reductive elimination, a common path on a centre with d electrons to spare, wasn't searched.", "search": "It's the lowest found in 16 tries with the learned potential OrbMol-v2, refined in PBE0-D3(BJ). Only the potential's own saddle, which lies close by, was followed downhill to both sides.", "check_against_measurements": "This kind of step is unchecked, as the check had no such case. A check on 9 measured activation energies (of β-hydride elimination from alkyls of B, Al and Ga, and of the decay of SiH4, Si2H6 and GeH4) missed its marks, as only 5 gave a saddle in PBE0. With ωB97M-V added for such saddles, 9 of the same cases give one, and ωB97M-V is off by a mean of 10 kJ/mol (6.3%), and most on Si2H6, whose saddle lies under its products. Its changes between like molecules are 83% off, and too few are clear for a verdict.", "notes": ["In enthalpy the saddle lies below the separate products, so parting those takes more than this barrier."], "from_the_separate_reactants_to_the_saddle_without_tunnelling": {"enthalpy_at_298_K_kJ_per_mol": {"ωB97M-V": 153.9, "PBE0-D3(BJ)": 134.7, "r²SCAN-D4": 133.8, "ωB97M(2)": 165.6, "CCSD(T)": 160.7}, "agreement": "The 5 values agree on its sign. They span 32 kJ/mol, or 21% of ωB97M-V's.", "its_parts_kJ_per_mol": {"ωB97M-V electronic energy": 155.3, "spin–orbit shift": 0.0, "PBE0-D3(BJ) zero-point energy": 4.9, "heating to 298 K": -6.3}, "PBE0-D3(BJ)_entropy_at_298_K_J_per_mol_K": -111, "ωB97M-V_Gibbs_energy_at_1_bar_kJ_per_mol": {"298 K": 187, "500 K": 211, "700 K": 236}, "D3(BJ)_dispersion's_part_of_PBE0's_value_kJ_per_mol": -5.4}, "saddle_in_PBE0-D3(BJ)": {"imaginary_wavenumber_cm⁻¹": 1138, "breaking": [{"bond": "H–H", "length_Å": 1.107, "order": 0.34}, {"bond": "Rh–C", "length_Å": 2.859, "order": 0.06}], "forming": [{"bond": "C–H", "length_Å": 1.425, "order": 0.41}, {"bond": "Rh–H", "length_Å": 1.668, "order": 0.36}], "moving_hydrogen's_intrinsic_charge_e": 0.15, "centre's_intrinsic_charge_e": 0.36, "atoms_Å": "Rh 0.000 0.000 0.000; C 1.325 -1.074 2.294; C 0.337 -1.694 3.098; C -0.495 -2.435 2.278; C 0.010 -2.414 0.961; C 1.181 -1.634 0.936; H 2.226 -0.596 2.653; H 0.162 -1.470 4.141; H -1.405 -2.930 2.584; H -0.385 -2.979 0.129; H 2.007 -1.741 0.247; C 0.625 -0.337 -1.747; O 0.980 -0.523 -2.811; C -0.970 1.478 -0.547; O -1.554 2.404 -0.857; H -0.526 0.377 1.538; H 0.431 -0.031 1.916"}}, "rates": {"method": "Transition-state theory for this one path, with no tunnelling or recrossing, for a free precursor molecule in 100 Pa of the co-reactant. It's capped where the step or its reverse would outrun the collisions of hard spheres 5 Å across. Oxidative addition followed by reductive elimination, a common path on a centre with d electrons to spare, wasn't searched. It's the forward rate alone, in the high-pressure limit, so a small molecule at a reactor's pressure can be far slower, and a surface far faster. The rates aren't checked against measurements, and an error of 10 kJ/mol changes one 8-fold at 300 °C. The methods share their entropies, whose error can be tenfold too, and isn't in the spread.", "200 °C": {"log10_of_the_rate_per_s": {"ωB97M-V": -12.9, "PBE0-D3(BJ)": -10.8, "r²SCAN-D4": -10.7, "ωB97M(2)": -14.2, "CCSD(T)": -13.7}, "spread_across_methods_in_powers_of_ten": 3.5, "in_ωB97M-V": {"set_by": "the saddle", "ΔH_kJ_per_mol": 152, "log10_of_the_prefactor_of_exp(−ΔH/RT)_per_s": 3.8}}, "300 °C": {"log10_of_the_rate_per_s": {"ωB97M-V": -10.0, "PBE0-D3(BJ)": -8.2, "r²SCAN-D4": -8.2, "ωB97M(2)": -11.1, "CCSD(T)": -10.6}, "spread_across_methods_in_powers_of_ten": 2.9, "in_ωB97M-V": {"set_by": "the saddle", "ΔH_kJ_per_mol": 151, "log10_of_the_prefactor_of_exp(−ΔH/RT)_per_s": 3.8}}, "400 °C": {"log10_of_the_rate_per_s": {"ωB97M-V": -7.9, "PBE0-D3(BJ)": -6.4, "r²SCAN-D4": -6.4, "ωB97M(2)": -8.8, "CCSD(T)": -8.4}, "spread_across_methods_in_powers_of_ten": 2.5, "in_ωB97M-V": {"set_by": "the saddle", "ΔH_kJ_per_mol": 150, "log10_of_the_prefactor_of_exp(−ΔH/RT)_per_s": 3.8}}}, "species": [{"species": "RhCp(CO)2", "name": "dicarbonyl(cyclopentadienyl)rhodium", "formula": "C7H5O2Rh", "spin": "singlet", "spins_tried": ["singlet", "triplet"], "starts_relaxed": {"by the learned potential": 30, "by DFT, until clearly higher": 2}, "in_PBE0-D3(BJ)": {"bonds_to_the_centre": [{"ligand": "Cp", "count": 1, "binds": "by 5 of its 5 possible donor atoms", "distances_Å": {"Rh–C": [2.235, 2.237, 2.286, 2.288, 2.288]}, "sum_of_those_bonds'_orders": 0.95, "ligand's_intrinsic_charge_e": -0.37}, {"ligand": "CO", "count": 2, "distances_Å": {"Rh–C": 1.846}, "bond_order": 1.02, "relaxed_force_constant_N_per_m": 335, "ligand's_intrinsic_charge_e": -0.08}], "angles_degrees": {"C–Rh–C": [89], "C–Rh–Cp": [136]}, "centre's_charge_e": {"intrinsic": 0.55, "Bader": 0.47}, "dipole_moment_D": 2.77, "highest_filled_level_eV": -6.05, "orbital_gap_eV": 4.96, "zero_point_energy_kJ_per_mol": 266.1, "entropy_at_298_K_J_per_mol_K": 407, "strongest_harmonic_infrared_bands_[cm⁻¹,km/mol]": [[525, 51], [604, 31], [810, 79], [2085, 894], [2145, 893]], "atoms_Å": "Rh 0.000 0.000 0.000; C 1.302 -0.557 1.795; C -0.069 -0.631 2.143; C -0.682 -1.687 1.388; C 0.288 -2.209 0.524; C 1.506 -1.479 0.741; H 2.034 0.114 2.212; H -0.559 -0.041 2.902; H -1.710 -2.000 1.461; H 0.147 -3.001 -0.194; H 2.439 -1.658 0.231; C 0.555 0.410 -1.712; O 0.901 0.667 -2.769; C -1.216 1.383 -0.114; O -1.965 2.242 -0.185"}}, {"species": "H2", "name": "hydrogen", "formula": "H2", "smiles": "[H][H]", "spin": "singlet"}, {"species": "RhH(CO)2", "name": "dicarbonylhydridorhodium", "formula": "C2HO2Rh", "spin": "singlet", "spins_tried": ["singlet", "triplet"], "starts_relaxed": {"by the learned potential": 22, "by DFT, until clearly higher": 11}, "in_PBE0-D3(BJ)": {"bonds_to_the_centre": [{"ligand": "H", "count": 1, "distances_Å": {"Rh–H": 1.515}, "bond_order": 0.87, "relaxed_force_constant_N_per_m": 295, "ligand's_intrinsic_charge_e": -0.01}, {"ligand": "CO", "count": 2, "distances_Å": {"Rh–C": 1.893}, "bond_order": 0.87, "relaxed_force_constant_N_per_m": 237, "ligand's_intrinsic_charge_e": -0.06}], "angles_degrees": {"C–Rh–C": [154], "C–Rh–H": [82]}, "centre's_charge_e": {"intrinsic": 0.12, "Bader": 0.26}, "dipole_moment_D": 1.54, "highest_filled_level_eV": -6.61, "orbital_gap_eV": 3.95, "zero_point_energy_kJ_per_mol": 60.6, "entropy_at_298_K_J_per_mol_K": 331, "strongest_harmonic_infrared_bands_[cm⁻¹,km/mol]": [[164, 12], [416, 108], [2105, 1925], [2185, 63], [2248, 22]], "atoms_Å": "Rh 0.000 0.000 0.000; H 1.392 -0.580 -0.145; C 0.860 1.545 -0.677; O 1.507 2.430 -0.972; C -0.192 -1.450 1.201; O -0.146 -2.276 1.980"}}, {"species": "CpH", "name": "cyclopentadiene", "formula": "C5H6", "smiles": "C1=CCC=C1", "spin": "singlet"}], "run_times": ["search over shapes, conformers and spins, with the learned potential OrbMol-v2, 4 runs (2 to 15 atoms): 10 to 115 s each on 4 vCPUs (AMD EPYC, Intel Xeon).", "PBE0-D3(BJ) relaxations and vibrations, in the DFT code (15 atoms): 252 s on 8 vCPUs (AMD EPYC).", "single points in four functionals, with PBE0's charges and bond orders, in the DFT code, 2 runs (15 to 17 atoms): 108 to 139 s each on 8 vCPUs (AMD EPYC).", "PBE0-D3(BJ) relaxations and vibrations, in the DFT code, 3 runs (2 to 11 atoms): 3 to 1,286 s each on 4 vCPUs (AMD EPYC).", "single points in four functionals, with PBE0's charges and bond orders, in the DFT code, 3 runs (2 to 11 atoms): 10 to 144 s each on 4 vCPUs (AMD EPYC).", "PBE0 single points without and with spin–orbit coupling, in the DFT code, 2 runs (15 to 17 atoms): 9 to 11 s each on 8 vCPUs (AMD EPYC).", "CCSD(T) in a triple-zeta basis, and MP2 in a quadruple-zeta one, in the DFT code (15 atoms): 462 s on 16 vCPUs (AMD EPYC).", "PBE0 single points without and with spin–orbit coupling, in the DFT code, 3 runs (2 to 11 atoms): 3 to 10 s each on 4 vCPUs (AMD EPYC).", "CCSD(T) in a triple-zeta basis, and MP2 in a quadruple-zeta one, in the DFT code (2 atoms): 3 s on 4 vCPUs (AMD EPYC).", "CCSD(T) in a triple-zeta basis, and MP2 in a quadruple-zeta one, in the DFT code, 2 runs (6 to 11 atoms): 24 to 28 s each on 8 vCPUs (AMD EPYC).", "search for the saddle point, with the learned potential OrbMol-v2 (17 atoms): 252 s on 4 vCPUs (AMD EPYC).", "PBE0-D3(BJ) saddle search and vibrations, in the DFT code (17 atoms): 158 s on 8 vCPUs (AMD EPYC).", "CCSD(T) in a triple-zeta basis, and MP2 in a quadruple-zeta one, in the DFT code (17 atoms): 284 s on 32 vCPUs (AMD EPYC)."]}